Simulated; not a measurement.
{"series": "Core levels after a step on amorphous SiO₂ with 4.1 OH per nm²: a precursor of Si binds at O–H and loses OMe as MeOH", "what_changes": "the rest of the precursor", "about": "These values are gathered from the members' own records, and the series may have further members that aren't given here. A pair of members is compared in the methods that have both. The methods disagree on it if two put it in opposite orders, each by more than any stated margin, and it's otherwise too close to tell if one is within that margin. Signs are counted likewise. A percentage is null where the mean size is within the margin. Agreement between methods doesn't show that they're right.", "quantities": [{"quantity": "Si 2p3/2 binding energy from the clean face's vacuum level, in eV", "methods_and_checks": ["Plane-wave PAW DFT in VASP 6.6.1, as the difference of total energies with and without a core hole, corrected on a surface for the hole's periodic images. Each functional takes the same structure, which r²SCAN+rVV10 in our DFT code relaxed, mostly from a learned potential's proposal. Each element's binding energies are tied to one measured line, so the functionals' agreement on their size shows little, and it's their changes between members that test them. The runs have a frozen core, and on our test molecules r²SCAN's 2p shifts of Al, Si, P and S were on average 6 to 7% larger than all-electron PySCF's, by up to 0.6 eV, and some metals' were off by as large a share or more. A small shift whose initial- and final-state parts nearly cancel can be off by a larger one. A member with unlike atoms of an element gives the sort that its note names. Unless the quantity names an element, that atom can be of another element from one member to the next, as the one that binds comes first. Outside metals each face has its own zero, its vacuum level, so a change of binding energy between faces includes that of their potentials, and spectra wouldn't show it as it stands. Members can differ in their site and coverage, and their own records have the known errors."], "members": [{"member": "Si(nPr)(OMe)₃", "note": "2p3/2 of Si in C5H13O2Si, bonded to 2 O and C, and to O of the surface; its sort is unchecked against measurements", "r²SCAN": 108.1, "HSE06": 108.14, "PBEsol": 107.94}, {"member": "SiPh(OMe)₃", "note": "2p3/2 of Si in C8H11O2Si, bonded to 2 O and C, and to O of the surface; its sort is unchecked against measurements", "r²SCAN": 107.79, "HSE06": 107.85, "PBEsol": 107.64}], "agreement": {"margin": 0.1, "all methods": {"on_each_member's_sign": {"agree": 2, "disagree": 0}, "on_each_pair's_order": {"agree": 1, "disagree": 0}}, "HSE06 against r²SCAN": {"on_each_member's_sign": {"agree": 2, "disagree": 0}, "on_each_pair's_order": {"agree": 1, "disagree": 0}, "mean_difference": 0.05, "mean_absolute_difference_as_percent_of_the_mean_size": 0.0, "mean_absolute_difference_in_changes_between_members_as_percent_of_their_mean_size": 6.5}, "PBEsol against r²SCAN": {"on_each_member's_sign": {"agree": 2, "disagree": 0}, "on_each_pair's_order": {"agree": 1, "disagree": 0}, "mean_difference": -0.155, "mean_absolute_difference_as_percent_of_the_mean_size": 0.1, "mean_absolute_difference_in_changes_between_members_as_percent_of_their_mean_size": 3.2}}}, {"quantity": "O 1s binding energy from the clean face's vacuum level, in eV", "methods_and_checks": ["Plane-wave PAW DFT in VASP 6.6.1, as the difference of total energies with and without a core hole, corrected on a surface for the hole's periodic images. Each functional takes the same structure, which r²SCAN+rVV10 in our DFT code relaxed, mostly from a learned potential's proposal. Each element's binding energies are tied to one measured line, so the functionals' agreement on their size shows little, and it's their changes between members that test them. The runs have a frozen core, and on our test molecules r²SCAN's 2p shifts of Al, Si, P and S were on average 6 to 7% larger than all-electron PySCF's, by up to 0.6 eV, and some metals' were off by as large a share or more. A small shift whose initial- and final-state parts nearly cancel can be off by a larger one. A member with unlike atoms of an element gives the sort that its note names. Unless the quantity names an element, that atom can be of another element from one member to the next, as the one that binds comes first. Outside metals each face has its own zero, its vacuum level, so a change of binding energy between faces includes that of their potentials, and spectra wouldn't show it as it stands. Members can differ in their site and coverage, and their own records have the known errors."], "members": [{"member": "Si(nPr)(OMe)₃", "note": "1s of O in C5H13O2Si, bonded to C and Si; its sort is unchecked against measurements", "r²SCAN": 538.57, "HSE06": 538.54, "PBEsol": 538.64}, {"member": "SiPh(OMe)₃", "note": "1s of O in C8H11O2Si, bonded to C and Si; the mean of 1 at 538.15 and 1 at 538.39 in r²SCAN; its sort is unchecked against measurements", "r²SCAN": 538.27, "HSE06": 538.26, "PBEsol": 538.33}], "agreement": {"margin": 0.1, "all methods": {"on_each_member's_sign": {"agree": 2, "disagree": 0}, "on_each_pair's_order": {"agree": 1, "disagree": 0}}, "HSE06 against r²SCAN": {"on_each_member's_sign": {"agree": 2, "disagree": 0}, "on_each_pair's_order": {"agree": 1, "disagree": 0}, "mean_difference": -0.02, "mean_absolute_difference_as_percent_of_the_mean_size": 0.0, "mean_absolute_difference_in_changes_between_members_as_percent_of_their_mean_size": 6.7}, "PBEsol against r²SCAN": {"on_each_member's_sign": {"agree": 2, "disagree": 0}, "on_each_pair's_order": {"agree": 1, "disagree": 0}, "mean_difference": 0.065, "mean_absolute_difference_as_percent_of_the_mean_size": 0.0, "mean_absolute_difference_in_changes_between_members_as_percent_of_their_mean_size": 3.3}}}, {"quantity": "C 1s binding energy from the clean face's vacuum level, in eV", "methods_and_checks": ["Plane-wave PAW DFT in VASP 6.6.1, as the difference of total energies with and without a core hole, corrected on a surface for the hole's periodic images. Each functional takes the same structure, which r²SCAN+rVV10 in our DFT code relaxed, mostly from a learned potential's proposal. Each element's binding energies are tied to one measured line, so the functionals' agreement on their size shows little, and it's their changes between members that test them. The runs have a frozen core, and on our test molecules r²SCAN's 2p shifts of Al, Si, P and S were on average 6 to 7% larger than all-electron PySCF's, by up to 0.6 eV, and some metals' were off by as large a share or more. A small shift whose initial- and final-state parts nearly cancel can be off by a larger one. A member with unlike atoms of an element gives the sort that its note names. Unless the quantity names an element, that atom can be of another element from one member to the next, as the one that binds comes first. Outside metals each face has its own zero, its vacuum level, so a change of binding energy between faces includes that of their potentials, and spectra wouldn't show it as it stands. Members can differ in their site and coverage, and their own records have the known errors."], "members": [{"member": "Si(nPr)(OMe)₃", "note": "1s of C in C5H13O2Si, bonded to 3 H and O; its sort is unchecked against measurements", "r²SCAN": 292.52, "HSE06": 292.56, "PBEsol": 292.43}, {"member": "SiPh(OMe)₃", "note": "1s of C in C8H11O2Si, bonded to 2 C and Si; its sort is unchecked against measurements", "r²SCAN": 289.56, "HSE06": 289.63, "PBEsol": 289.68}], "agreement": {"margin": 0.1, "all methods": {"on_each_member's_sign": {"agree": 2, "disagree": 0}, "on_each_pair's_order": {"agree": 1, "disagree": 0}}, "HSE06 against r²SCAN": {"on_each_member's_sign": {"agree": 2, "disagree": 0}, "on_each_pair's_order": {"agree": 1, "disagree": 0}, "mean_difference": 0.055, "mean_absolute_difference_as_percent_of_the_mean_size": 0.0, "mean_absolute_difference_in_changes_between_members_as_percent_of_their_mean_size": 1.0}, "PBEsol against r²SCAN": {"on_each_member's_sign": {"agree": 2, "disagree": 0}, "on_each_pair's_order": {"agree": 1, "disagree": 0}, "mean_difference": 0.015, "mean_absolute_difference_as_percent_of_the_mean_size": 0.0, "mean_absolute_difference_in_changes_between_members_as_percent_of_their_mean_size": 7.1}}}, {"quantity": "shift from the substrate's own line, of a surface atom that the species has changed, in eV", "methods_and_checks": ["Plane-wave PAW DFT in VASP 6.6.1, as the difference of total energies with and without a core hole, corrected on a surface for the hole's periodic images. Each functional takes the same structure, which r²SCAN+rVV10 in our DFT code relaxed, mostly from a learned potential's proposal. Each element's binding energies are tied to one measured line, so the functionals' agreement on their size shows little, and it's their changes between members that test them. The runs have a frozen core, and on our test molecules r²SCAN's 2p shifts of Al, Si, P and S were on average 6 to 7% larger than all-electron PySCF's, by up to 0.6 eV, and some metals' were off by as large a share or more. A small shift whose initial- and final-state parts nearly cancel can be off by a larger one. A member with unlike atoms of an element gives the sort that its note names. Unless the quantity names an element, that atom can be of another element from one member to the next, as the one that binds comes first. Outside metals each face has its own zero, its vacuum level, so a change of binding energy between faces includes that of their potentials, and spectra wouldn't show it as it stands. Members can differ in their site and coverage, and their own records have the known errors."], "members": [{"member": "Si(nPr)(OMe)₃", "note": "1s of surface O bonded to Si, and to Si of the species; its sort is unchecked against measurements", "r²SCAN": 0.09, "HSE06": 0.07, "PBEsol": 0.11}, {"member": "SiPh(OMe)₃", "note": "1s of surface O bonded to Si, and to Si of the species; its sort is unchecked against measurements", "r²SCAN": 0.08, "HSE06": 0.09, "PBEsol": 0.13}], "agreement": {"margin": 0.1, "all methods": {"on_each_member's_sign": {"agree": 0, "disagree": 0, "too_close_to_tell": 2}, "on_each_pair's_order": {"agree": 0, "disagree": 0, "too_close_to_tell": 1}}, "HSE06 against r²SCAN": {"on_each_member's_sign": {"agree": 0, "disagree": 0, "too_close_to_tell": 2}, "on_each_pair's_order": {"agree": 0, "disagree": 0, "too_close_to_tell": 1}, "mean_difference": -0.005, "mean_absolute_difference_as_percent_of_the_mean_size": null, "mean_absolute_difference_in_changes_between_members_as_percent_of_their_mean_size": null}, "PBEsol against r²SCAN": {"on_each_member's_sign": {"agree": 0, "disagree": 0, "too_close_to_tell": 2}, "on_each_pair's_order": {"agree": 0, "disagree": 0, "too_close_to_tell": 1}, "mean_difference": 0.035, "mean_absolute_difference_as_percent_of_the_mean_size": null, "mean_absolute_difference_in_changes_between_members_as_percent_of_their_mean_size": null}}}]}